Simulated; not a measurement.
{"formula": "MgFe2O4", "space_group": "Imma", "property": "a magnetic insulator's quasiparticle gap, and each spin's band edges", "method": {"name": "spin-polarised G₀W₀, starting from the crystal as relaxed in r²SCAN+U (U = 2.5 eV on Fe)", "program": "VASP 6.6.1", "settings": {"start": "r²SCAN+U"}, "as_run": ["The shifts are those of like states in PBEsol+U, at the edges' k-points and others near them in energy. They are found in a fixed potential, so any reordering of the d orbitals is left out."], "by_quantity": ["band gap, least direct gap: G₀W₀ from r²SCAN+U", "band gap: G₀W₀ from r²SCAN+U with spin–orbit coupling"], "spin_orbit_shift_from": {"band gap": "PBEsol+U"}, "in_general": "One step of many-body perturbation theory corrects each spin's band edges, in the ground state's magnetic order. Multiplets and phonons are left out, as is spin–orbit coupling unless named. Against 15 magnets' measured, mostly optical gaps, G₀W₀ from r²SCAN missed by 0.35 eV on average. From HSE06 it was near for Mn²⁺, and otherwise 0.8–1.8 eV too wide. In one more, nearly gapless in r²SCAN, both were far too narrow. VASP calculates every self-energy. Our own scripts extrapolate its results in mesh and basis, carry the basis's effect from state to state by a fit, interpolate between k-points, and add spin–orbit shifts from r²SCAN+U, or else PBEsol+U.", "caveats": ["In tests on several magnets, a second GW code with other pseudopotentials gave gaps up to 0.6 eV wider or narrower, which the stated numerical error doesn't cover.", "Iron's U was chosen here to suit measured enthalpies, one measured voltage and the measured band gap of Fe₂O₃.", "The real crystal is a cubic spinel that is mostly inverse, with Mg and Fe mixed on the octahedral sites. This is an ordered model of the wholly inverse one, in Imma, whose a and b axes lie at 45° to the cube's."]}, "notes": ["G₀W₀ from r²SCAN+U, by VASP, on its structure and magnetic order from r²SCAN+U, with the screening's full dependence on frequency and without spin–orbit coupling or phonons. The start has a U of 2.5 eV on Fe, on which the result depends. G₀W₀'s self-energy takes that term's place."], "caution": "Some of these results are doubtful; see the notes after them.", "structure": {"cell": {"a": 5.928, "b": 5.93, "c": 8.367}, "sites": [["Mg", "4a", 0, 0, 0], ["Fe", "4c", 0.25, 0.25, 0.25], ["Fe", "4e", 0, 0.25, 0.6194], ["O", "8h", 0, 0.0133, 0.2483], ["O", "8i", 0.2406, 0.25, 0.0117]], "relaxed_in": "r²SCAN+U (U = 2.5 eV on Fe)", "starting_structure": "a guess, made by putting its elements into the structure of NiFe2O4 from the Materials Project"}, "values": {"band_gap_by_G₀W₀_from_r²SCAN+U_in_eV": 3.08, "least_direct_gap_within_one_spin_by_G₀W₀_from_r²SCAN+U_in_eV": 3.58, "splitting_of_the_conduction_edge_between_the_spins_by_G₀W₀_from_r²SCAN+U_in_eV": 0.8, "splitting_of_the_valence_edge_between_the_spins_by_G₀W₀_from_r²SCAN+U_in_eV": 0.5, "edges_in_opposite_spins_by_G₀W₀_from_r²SCAN+U": true, "band_gap_of_the_r²SCAN+U_run_from_which_G₀W₀_starts_in_eV": 1.87, "margin_from_the_conduction_edge_up_to_the_lowest_empty_d_level_by_G₀W₀_from_r²SCAN+U_in_eV": 0, "band_gap_by_G₀W₀_from_r²SCAN+U_with_spin–orbit_coupling_in_eV": 3.08, "splitting_of_the_conduction_edge_between_the_spins_by_G₀W₀_from_r²SCAN+U_with_spin–orbit_coupling_in_eV": 0.8, "margin_from_the_conduction_edge_up_to_the_lowest_empty_d_level_by_G₀W₀_from_r²SCAN+U_with_spin–orbit_coupling_in_eV": 0}, "notes_on_the_results": {"notes": ["Band gap by G₀W₀: 3.08 eV, from the top of the valence bands at Γ in the spin of the positive moments to the bottom of the conduction bands at Γ in the other. The least direct gap within one spin is 3.58 eV, at Γ.", "The valence top of the spin of the positive moments lies 0.50 eV above the other spin's, and the conduction bottom of the spin of the negative moments lies 0.80 eV below the other spin's. In r²SCAN+U the two bottoms lie 0.73 eV apart.", "By their charge within the atoms' spheres, at the nearest k-points that were calculated, the states at the top are 63% O p and 23% Fe d, and those at the bottom 81% Fe d. Those at the other spin's bottom are 83% Fe d. In these runs r²SCAN+U's own gap is 1.87 eV. The electrons' permittivity ε∞, in the RPA on r²SCAN+U's orbitals, is 4.7 on the finest mesh. The quasiparticles' weights Z are 0.74 at the top and 0.68 at the bottom.", "Convergence: meshes of 4 and 8 k-points, with the screening and the empty bands cut off at 100 eV, put the two edge states 3.21 eV apart. Extrapolating the mesh changes that by +0.01 eV, and extrapolating the basis by −0.14 eV. These steps are numerical, and only their sum is G₀W₀'s gap. The basis's effect was found on a coarse mesh, with cutoffs of up to 370 eV, and carried to these states by a fit on their orbitals. The gap's numerical error is about ±0.08 eV, mostly from the basis. The error of the conduction bottoms' distance is about ±0.08 eV.", "With spin–orbit coupling and the spins along c, the gap is 3.08 eV and the two spins' conduction bottoms lie 0.80 eV apart. The shifts are those of like states in PBEsol+U, at the edges' k-points and others near them in energy. They are found in a fixed potential, so any reordering of the d orbitals is left out. Self-consistent r²SCAN+U was tried first, but didn't finish, or didn't reach this state or find its like levels."], "on_the_method": {"caveats": ["The gap's numerical error is about ±0.08 eV, mostly from the basis.", "The error of the conduction bottoms' distance is about ±0.08 eV."], "uncertainty_of_the_calculation": {"band gap": "0.08 eV"}}}, "run_times": {"this_calculation": ["VASP, G₀W₀@r²SCAN+U quasiparticle energies with their ground state, 3 runs (14 atoms, 400 bands, 100 eV screening cutoff, spin-polarised): from 3.0 min (4 k-points) to 5.8 min (2×2×2 k-mesh) on 16 vCPUs (AMD EPYC), summing to 13 min.", "VASP, G₀W₀@r²SCAN+U quasiparticle energies with their ground state, 2 runs (14 atoms, 4 k-points, spin-polarised): 15 min (1,472 bands, 260 eV screening cutoff) and 51 min (2,432 bands, 370 eV screening cutoff) on 32 vCPUs (Intel Xeon).", "VASP, r²SCAN+U band energies with and without spin–orbit coupling, including their ground state, with its SCF unconverged (14 atoms, 4 k-points, spin-polarised): 24 min on 16 vCPUs (AMD EPYC).", "VASP, PBEsol+U band energies with and without spin–orbit coupling, including ground states in r²SCAN+U and PBEsol+U (14 atoms, 4 k-points, spin-polarised): 1.8 min on 16 vCPUs (Intel Xeon).", "Together these used 46 vCPU-hours."]}}